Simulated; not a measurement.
{"formula": "LaNiI", "space_group": "P-3m1", "property": "band gap", "method": {"name": "HSE06, without phonons or spin–orbit coupling, but for the values that name the coupling", "program": "dft", "known_error": "In our tests on eight compounds of Cr, Fe, Co or Ni without moments, HSE06's gap was always wider than the measured one, by 0.5 to 2.3 eV, about as much as it lay above plain r²SCAN's."}, "notes": ["HSE06's band edges were sought on its k-mesh, at points where the ground state's bands lie at or near their edges, and where its own levels pointed to a narrower gap. So a place that symmetry doesn't fix is usually taken from those bands, and is only rough.", "The change that spin–orbit coupling makes to the gap is from HSE06 made self-consistent with it.", "Coordinates of k are in the reciprocal axes of the conventional cell."], "values": {"band_gap_eV": 0.32, "gap_type": "indirect", "valence_top_at": "near k = (0, 0.3, 0.5)", "conduction_bottom_at": "M", "least_direct_gap_eV": 0.42, "least_direct_gap_at": "near k = (0, 0.32, 0.4)", "band_gap_with_spin_orbit_eV": 0.33, "least_direct_gap_with_spin_orbit_eV": 0.43}, "structure": {"cell": {"a": 4.179, "c": 11.641}, "sites": [["La", "2c", 0, 0, 0.1604], ["Ni", "2d", "1/3", "2/3", 0.0159], ["I", "2d", "1/3", "2/3", 0.6468]], "relaxed_in": "r²SCAN+rVV10", "starting_structure": "a calculated one from the Alexandria database"}, "ground_state": {"method": "r²SCAN+rVV10", "program": "dft", "energy_above_hull_meV_per_atom": 31, "band_gap_eV": 0.16, "band_gap_with_spin_orbit_eV": 0.17, "magnetic_order": "none"}, "notes_on_the_results": {"notes": ["The coupling changes the ground state's gap by at most a third, and on average narrows its direct gaps by under a third of the least one, so the bands are taken not to be inverted by it."]}, "run_times": {"this_property": ["HSE06 single point with band energies, 4 runs (6 atoms, 144 k-points): from 23 s (bands at 6 k-points) to 49 s (bands at 12 k-points) on 16 vCPUs (AMD EPYC), summing to 2.3 min.", "HSE06 single point (6 atoms, 144 k-points): 12 s on 16 vCPUs (AMD EPYC).", "HSE06+SOC single point with band energies, 3 runs (6 atoms, 144 k-points): from 2.3 min (bands at 3 k-points) to 3.7 min (bands at 11 k-points) on 32 vCPUs (AMD EPYC), summing to 8.7 min.", "Together these used 5.3 vCPU-hours."]}}